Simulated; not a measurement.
{"formula": "IrSbS", "space_group": "Pca2_1", "property": "Raman spectrum", "method": {"name": "harmonic modes at Γ, from force constants, Born charges and Raman tensors by perturbation theory in r²SCAN, with Placzek's formula for a powder's areas at 532 nm and 300 K, off resonance", "program": "The DFT code, with our own scripts for the modes, their symmetries and their areas", "known_error": "In our tests on 40 insulators, half of 110 measured Raman lines were met within 1.4%, and nine in ten within 7%; the line of largest area was the one that is measured strongest in 8 of 10 crystals (whose spectra we took from memory), and no efficiency was set against a measured one."}, "notes": ["Strongest means of largest area. Widths aren't calculated, and a narrow line may stand taller.", "Only a few kinds of bond are examined in naming a mode's motion, so it may also stretch others.", "Polar modes are given at their transverse frequencies, with only the Raman area that is scattered within about 15 cm⁻¹ of those. Their longitudinal and oblique waves scatter at other frequencies, and are left out of the lines, the total and the shares.", "The values leave out spin–orbit coupling.", "The remaining notes are on the crystal's structure and ground state.", "The gap in r²SCAN is typically 20 to 30% too narrow, by our tests."], "caution": "Some of these results are doubtful; see the notes after them.", "values": {"lines_allowed_by_symmetry": 33, "strongest_line_cm-1": 158, "strongest_line_percent_of_area": 25, "strongest_line_efficiency_1e-9_per_cm_per_sr": 2700, "total_efficiency_1e-9_per_cm_per_sr": 11000, "lines": [{"frequency_cm-1": 109, "symmetry": "B2", "area_percent_of_strongest": 6, "kinetic_energy_and_motion": "Ir 61%, Sb 36%"}, {"frequency_cm-1": 110, "symmetry": "A2", "area_percent_of_strongest": 2, "kinetic_energy_and_motion": "Ir 61%, Sb 34%"}, {"frequency_cm-1": 111, "symmetry": "A1", "area_percent_of_strongest": 41, "kinetic_energy_and_motion": "Ir 59%, Sb 37%"}, {"frequency_cm-1": 113, "symmetry": "B1", "area_percent_of_strongest": 6, "kinetic_energy_and_motion": "Ir 60%, Sb 35%"}, {"frequency_cm-1": 120, "symmetry": "A2", "area_percent_of_strongest": 4, "kinetic_energy_and_motion": "Ir 72%, Sb 27%"}, {"frequency_cm-1": 124, "symmetry": "A2", "area_percent_of_strongest": 1, "kinetic_energy_and_motion": "Ir 72%, Sb 26%"}, {"frequency_cm-1": 152, "symmetry": "B1", "area_percent_of_strongest": 1, "kinetic_energy_and_motion": "Ir 95%"}, {"frequency_cm-1": 155, "symmetry": "B2", "area_percent_of_strongest": "<1", "kinetic_energy_and_motion": "Ir 97%"}, {"frequency_cm-1": 158, "symmetry": "A1", "area_percent_of_strongest": 100, "kinetic_energy_and_motion": "Ir 88%"}, {"frequency_cm-1": 166, "symmetry": "A1", "area_percent_of_strongest": 58, "kinetic_energy_and_motion": "Sb 64%, Ir 35%"}, {"frequency_cm-1": 170, "symmetry": "A2", "area_percent_of_strongest": "<1", "kinetic_energy_and_motion": "Sb 59%, Ir 39%"}, {"frequency_cm-1": 171, "symmetry": "B2", "area_percent_of_strongest": 4, "kinetic_energy_and_motion": "Sb 72%, Ir 26%"}, {"frequency_cm-1": 178, "symmetry": "B1", "area_percent_of_strongest": 2, "kinetic_energy_and_motion": "Sb 65%, Ir 33%"}, {"frequency_cm-1": 200, "symmetry": "A1", "area_percent_of_strongest": 8, "kinetic_energy_and_motion": "Sb 76%, Ir 22%"}, {"frequency_cm-1": 203, "symmetry": "B1", "area_percent_of_strongest": "<1", "kinetic_energy_and_motion": "Sb 72%, Ir 25%"}, {"frequency_cm-1": 207, "symmetry": "A1", "area_percent_of_strongest": 2, "kinetic_energy_and_motion": "Sb 70%, Ir 24%"}, {"frequency_cm-1": 208, "symmetry": "B2", "area_percent_of_strongest": "<1", "kinetic_energy_and_motion": "Sb 81%, Ir 19%"}, {"frequency_cm-1": 209, "symmetry": "A2", "area_percent_of_strongest": "<1", "kinetic_energy_and_motion": "Sb 72%, Ir 26%"}, {"frequency_cm-1": 230, "symmetry": "B1", "area_percent_of_strongest": 1, "kinetic_energy_and_motion": "Sb 82%, Ir 17%"}, {"frequency_cm-1": 230, "symmetry": "A2", "area_percent_of_strongest": "<1", "kinetic_energy_and_motion": "Sb 74%, Ir 26%"}, {"frequency_cm-1": 231, "symmetry": "B2", "area_percent_of_strongest": "<1", "kinetic_energy_and_motion": "Sb 65%, Ir 34%"}, {"frequency_cm-1": 282, "symmetry": "A1", "area_percent_of_strongest": 15, "kinetic_energy_and_motion": "S 88%; stretches Ir–S"}, {"frequency_cm-1": 293, "symmetry": "B2", "area_percent_of_strongest": 3, "kinetic_energy_and_motion": "S 97%; stretches Ir–S"}, {"frequency_cm-1": 299, "symmetry": "B1", "area_percent_of_strongest": 2, "kinetic_energy_and_motion": "S 87%; stretches Ir–S"}, {"frequency_cm-1": 301, "symmetry": "A1", "area_percent_of_strongest": 31, "kinetic_energy_and_motion": "S 94%; stretches Ir–S"}, {"frequency_cm-1": 305, "symmetry": "A2", "area_percent_of_strongest": 7, "kinetic_energy_and_motion": "S 96%; stretches Ir–S"}, {"frequency_cm-1": 321, "symmetry": "A2", "area_percent_of_strongest": 11, "kinetic_energy_and_motion": "S 98%; stretches Ir–S"}, {"frequency_cm-1": 322, "symmetry": "B1", "area_percent_of_strongest": 11, "kinetic_energy_and_motion": "S 98%; stretches Ir–S"}, {"frequency_cm-1": 329, "symmetry": "B2", "area_percent_of_strongest": 5, "kinetic_energy_and_motion": "S 95%; stretches Ir–S"}, {"frequency_cm-1": 349, "symmetry": "A1", "area_percent_of_strongest": 75, "kinetic_energy_and_motion": "S 95%; stretches Sb–S"}, {"frequency_cm-1": 360, "symmetry": "A2", "area_percent_of_strongest": "<1", "kinetic_energy_and_motion": "S 93%; stretches Sb–S"}, {"frequency_cm-1": 363, "symmetry": "B1", "area_percent_of_strongest": "<1", "kinetic_energy_and_motion": "S 94%; stretches Sb–S"}, {"frequency_cm-1": 364, "symmetry": "B2", "area_percent_of_strongest": 7, "kinetic_energy_and_motion": "S 93%; stretches Sb–S"}], "optical_modes_by_where_symmetry_allows_them": {"Raman": "9A2", "Raman and infrared": "8A1 + 8B1 + 8B2"}, "mean_electronic_permittivity": 14.31}, "structure": {"cell": {"a": 6.079, "b": 6.066, "c": 6.079}, "sites": [["Ir", "4a", 0.0093, 0.2347, 0], ["Sb", "4a", 0.1194, 0.6344, 0.1166], ["S", "4a", 0.118, 0.1266, 0.3795]], "relaxed_in": "r²SCAN", "starting_structure": "a calculated one from the Materials Project"}, "ground_state": {"method": "r²SCAN", "program": "dft", "energy_above_hull_meV_per_atom": 0, "magnetic_order": "none"}, "notes_on_the_results": {"notes": ["The line at 349 cm⁻¹ is 75% as strong as the strongest, so the calculation's error could make them change places.", "In the vibration at 158 cm⁻¹, with the largest move of an atom taken as 0.1 Å, the first-order changes of length include +0.01 to +0.11 Å for Ir–S (2.44 to 2.49 Å long, and changing most at 2.44), −0.03 Å for Sb–S (2.50 Å long) and −0.06 to −0.03 Å for Ir–Sb (2.58 to 2.61 Å long, and changing most at 2.61).", "With a least direct gap of only 1.83 eV in r²SCAN, the Raman strengths are rough, and in our test a gap of 1.2 eV gave ZnO the wrong strongest line. They grow fast as a gap narrows, so any error in the gap shows in them, and a laser of 2.33 eV that is near the real gap, or above it, gives other strengths, by resonance.", "A separate calculation of its harmonic spectrum, by frozen waves, found no imaginary mode at its own wavevectors."]}, "run_times": {"this_property": ["r²SCAN DFPT Γ-point phonons, permittivity and Born charges with their ground state (12 atoms, 96 k-points, further k-points of its own for the field's response): 91 s on 16 vCPUs (AMD EPYC).", "r²SCAN DFPT Raman tensors and χ⁽²⁾ with their ground state (12 atoms, 4×4×4 k-mesh, 6×6×6 k-mesh for the density and further k-points of its own for the field's response): 3.0 min on 16 vCPUs (AMD EPYC).", "Together these used 72 vCPU-minutes."]}}